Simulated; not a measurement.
{"formula": "Cs2Am(AsO4)2", "space_group": "I4_1/amd", "property": "Bader charges", "method": {"name": "r²SCAN, with Bader's analysis of the density", "program": "our DFT code", "known_error": "In our tests on over 100 crystals, our DFT code's and VASP's mean charges of an element differed by 0.01 e in the median, and by about 0.3 e at most, in perchlorates, where our DFT code's match a calculation with all the electrons."}, "notes": ["A Bader charge is not an oxidation state: in a salt it's usually smaller, and in an alloy it also counts how the atoms share the space.", "Our own script averages the atoms' charges, and gives any maximum of the density on a bond between two like atoms of a non-metal or metalloid to those atoms.", "The values leave out spin–orbit coupling.", "The remaining notes are on the crystal's structure and ground state.", "Nearly all the compounds of Am from which the hull is built are copies of like elements' compounds, so a missing competing phase is likelier than usual.", "A partly filled 5f shell has several states in r²SCAN, and a calculation can end in one that is up to 0.1 eV per atom above the lowest, with another gap and another ranking of the magnetic orders. In our tests against measurement, r²SCAN bound trivalent americium too weakly, by about 0.8 eV for each Am atom, and tetravalent by 0.4. So it can make americium divalent where it really isn't.", "r²SCAN puts the filled 5f levels of americium too high and the empty ones too low, so the real gap may be much wider than r²SCAN's, as it was by 1.5 to 2 eV in our tests of three dioxides.", "r²SCAN can choose the wrong magnetic order, or give one to a crystal that really has none."], "caution": "The crystal's structure or ground state is in some doubt; see the notes after the results.", "values": {"mean_charges_e": {"Cs": 0.89, "Am": 2.55, "As": 2.8, "O": -1.24}, "mean_basin_volumes_Å3": {"Cs": 34.6, "Am": 15.6, "As": 8.1, "O": 16.3}}, "structure": {"origin_choice": 2, "cell": {"a": 7.275, "c": 18.098}, "sites": [["Cs", "8c", 0, 0, 0], ["Am", "4b", 0, 0.25, 0.375], ["As", "8e", 0, 0.25, 0.198], ["O", "16h", 0, 0.0649, 0.6083], ["O", "16h", 0, 0.0734, 0.2585]], "relaxed_in": "r²SCAN", "starting_structure": "a guess, made by putting other elements into another crystal's structure, with its cell estimated from like compounds, by learned potentials and a fit to DFT's volumes"}, "ground_state": {"method": "r²SCAN", "program": "our DFT code", "energy_above_hull_meV_per_atom": 36, "magnetic_order": "ferromagnetic"}, "notes_on_the_results": {"notes": ["The basins leave out 3% of the cell, where the density is under 0.001 electrons per bohr³.", "The remaining notes are on the crystal's structure and ground state.", "The ground state's moments on americium are the spins alone, without the orbital moments that spin–orbit coupling brings. The real moments on americium, and their order, may be quite different, or they may vanish."]}, "run_times": {"this_property": ["Our DFT code, r²SCAN single point with Bader charges (26 atoms, 100 k-points, spin-polarised): 42 s on 16 vCPUs (Intel Xeon)."]}}